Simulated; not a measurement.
{"formula": "BaAgScTe2Se", "space_group": "Cmcm", "property": "Bader charges", "method": {"name": "r²SCAN+rVV10, with Bader's analysis of the density", "program": "our DFT code", "known_error": "In our tests on over 100 crystals, our DFT code's and VASP's mean charges of an element differed by 0.01 e in the median, and by about 0.3 e at most, in perchlorates, where our DFT code's match a calculation with all the electrons."}, "notes": ["A Bader charge is not an oxidation state: in a salt it's usually smaller, and in an alloy it also counts how the atoms share the space.", "Our own script averages the atoms' charges, and gives any maximum of the density on a bond between two like atoms of a non-metal or metalloid to those atoms.", "The values leave out spin–orbit coupling.", "The remaining notes are on the crystal's structure and ground state.", "r²SCAN+rVV10 puts Cu's and Ag's filled d levels too high, so such a compound's gap is typically 0.6 to 1.1 eV too narrow, and can close.", "With spin–orbit coupling a gap in r²SCAN+rVV10 is usually too narrow, so it needn't be nearer the real one than the gap without."], "structure": {"cell": {"a": 4.347, "b": 14.564, "c": 10.768}, "sites": [["Ag", "4c", 0, 0.472, 0.25], ["Ba", "4c", 0, 0.7425, 0.25], ["Sc", "4a", 0, 0, 0], ["Te", "8f", 0, 0.3635, 0.0432], ["Se", "4c", 0, 0.0722, 0.25]], "relaxed_in": "r²SCAN+rVV10", "starting_structure": "a calculated one from the Open Quantum Materials Database"}, "values": {"mean_charges_e": {"Ag": 0.1, "Ba": 1.41, "Sc": 1.75, "Te": -1.07, "Se": -1.11}, "mean_basin_volumes_Å3": {"Ag": 20.6, "Ba": 27.2, "Sc": 12.1, "Te": 40.1, "Se": 30.4}}, "ground_state": {"method": "r²SCAN+rVV10", "program": "our DFT code", "energy_above_hull_meV_per_atom": 46, "magnetic_order": "none"}, "run_times": {"this_property": ["Our DFT code, r²SCAN+rVV10 single point with Bader charges (12 atoms, 120 k-points): 37 s on 4 vCPUs (AMD EPYC)."]}}